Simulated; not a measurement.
{"subject": "Diffusion of one Sb adatom at a close-packed step of fcc Co(100)", "series": ["Adatoms at a close-packed step of fcc Co(100), in which the adatom changes", "Sb adatoms at a close-packed step of metals' fcc (100) faces, in which the substrate's metal changes"], "substrate": "The cell has Co₈₀ and one adatom, in 10.06 × 11.52 Å at 84°, and is 23.1 Å high. It was cut from the fcc crystal (a = 3.557 Å in RPBE), with close-packed rows along x, and its lowest 40 atoms are held. The slab is the vicinal (9 1 1) face, whose straight steps have no kinks and lie only four or five rows apart. In RPBE the slab's moments of over 0.3 μB are all parallel. The clean slab was relaxed in each semilocal method, also from one random shake, which found nothing lower by over 0.02 eV. No other reconstruction was tried, whatever the real face does.", "method": {"RPBE": "Plane-wave PAW in the DFT code, with a cutoff of 420 eV (the middle of a smooth one), 3 × 3 k-points centred on Γ, Gaussian smearing of 0.15 eV extrapolated to zero, and a dipole correction. Spin is collinear, with a free moment. Each site and saddle is converged to 0.03 eV/Å on DFT's own forces, and each saddle's DFT curvature along its path is negative or nearly zero, unless a doubt says otherwise. Forces had an SCF tolerance of 1e-6 eV an atom, which is looser than the default. Each energy had the default, and the program's search for lower electronic states. In a magnetic slab that search keeps the order of the slab's moments.", "r²SCAN+rVV10": "Converged in the same way at its own lattice constant (-1.5%), with a cutoff of 510 eV. Its points began at RPBE's, and it had no search of its own for other sites or paths.", "search": "The learned potential PET-OMat-S v1.0.0, corrected to this case's 60 RPBE points, proposed the structures. From 18 unlike places it found 4 sites and traced 6 paths between sites, and 1 exchange with one surface atom, of which DFT followed the lowest if it came within about 0.6 eV of the hops. Every energy here is DFT's, but which sites a saddle joins, and the stability of each point in other directions, rest on that corrected potential.", "left_out": "The energies have no zero-point or thermal part, and no spin–orbit coupling. The cell is neutral, and the surface has no defects but those named."}, "known_errors": ["Against 5 measured barriers along steps, r²SCAN+rVV10's median error is 35% (0.27 eV), and against 10 measured Ehrlich–Schwoebel barriers it is 0.15 eV (120% of their mean size), with 0.68 eV the worst. PBEsol's are 39% and 136%, and RPBE's 30% and 98%. Always guessing the median measured value would err by 18% and 0.05 eV (44%), so both miss our marks. It was noticed afterwards that one measured descent probably counts from a trap at the step's brink. Counted so, r²SCAN+rVV10's median error falls to 0.10 eV (85%), which still misses. Real steps have kinks, at which descent can be easier. On flat faces, mostly of metals, r²SCAN+rVV10's barriers have a median error of 26% against 87 measurements, which misses our mark of 20%.", "Against 26 measured adsorption energies of metal atoms, nearly all on metals, r²SCAN+rVV10's median error is 26% (0.53 eV; always guessing the measured median gives 15%), and it binds too strongly in 21. That misses our mark of 10%.", "A harder search from other starts, begun on another potential, was made for 7 random cases of this sort (1 slower one had not ended, and may do worse). It changed none of 27 barriers by over 0.03 eV, and 1 more had a value in only one of the searches. Rearranged structures are only met by chance, and it met one over 0.1 eV below the usual search's lowest in none of those cases.", "In 4 random cases at steps, one more layer with a finer k-mesh and more vacuum changed barriers by a mean of 0.02 eV (4% of their mean size) and at most 0.05 eV, and adsorption energies by a mean of 0.01 eV (1% or less of their mean size) and at most 0.01 eV. It changed one case's Ehrlich–Schwoebel barriers by more, from +0.09 to -0.06 eV by a hop, and from -0.07 to -0.16 by exchange. Wider terraces weren't tried. "], "meanings": "An adsorption energy is from the clean slab and the free atom, and is negative where the atom binds. The terrace's hop runs along the step, between the first and second rows behind the edge's own. A barrier for descending counts from the lowest site at the brink, or from the terrace's if the brink has none. An Ehrlich–Schwoebel barrier is the descent's saddle less that of the terrace's hop. In an exchange the adatom takes the place of an atom of the edge, and pushes it out to the step's foot. Exchange on the terrace and along the foot isn't covered, though on some (100) faces it is the terrace's easier move.", "energies_eV": {"barrier for hopping on the terrace": {"RPBE": 0.582, "r²SCAN+rVV10": 0.654}, "barrier for hopping along the step's foot": {"RPBE": 0.304, "r²SCAN+rVV10": 0.281}, "barrier for descending by a hop": {"RPBE": 0.909, "r²SCAN+rVV10": 0.84}, "Ehrlich–Schwoebel barrier, by a hop": {"RPBE": 0.325, "r²SCAN+rVV10": 0.221}, "barrier for descending by exchange": {"RPBE": 0.916, "r²SCAN+rVV10": 0.794}, "Ehrlich–Schwoebel barrier, by exchange": {"RPBE": 0.333, "r²SCAN+rVV10": 0.175}, "energy at the step's foot, from the terrace": {"RPBE": -0.271, "r²SCAN+rVV10": -0.52}, "adsorption energy at the step's foot": {"RPBE": -3.968, "r²SCAN+rVV10": -4.688}}, "rates_per_second": {"about": "At 25, 100, 250 and 400 °C, for crossing one copy of that saddle from the site that its barrier counts from, by transition-state theory with no tunnelling or recrossing. Every method takes RPBE's prefactors, which treat the adatom alone, on a held slab, as a quantum harmonic oscillator. The prefactors haven't been checked against measurements, and an error of 0.1 eV in a barrier changes a rate 49-fold at 25 °C and 5.6-fold at 400 °C.", "hopping on the terrace": {"prefactor": "2.2e12, 2.2e12, 2.2e12, 2.2e12 (from vibrations of 2.4, 2.4 and 4.3 THz at the site, and 2.4 and 4.7 THz across the saddle)", "RPBE": "3.2e2, 3.0e4, 5.4e6, 9.6e7", "r²SCAN+rVV10": "1.9e1, 3.2e3, 1.1e6, 2.8e7"}, "hopping along the step's foot": {"prefactor": "2.1e12, 2.1e12, 2.1e12, 2.1e12 (from vibrations of 2.0, 3.0 and 3.9 THz at the site, and 2.7 and 4.1 THz across the saddle)", "RPBE": "1.5e7, 1.6e8, 2.5e9, 1.1e10", "r²SCAN+rVV10": "3.7e7, 3.3e8, 4.1e9, 1.6e10"}, "descending by a hop": {"prefactor": "2.2e12, 2.2e12, 2.2e12, 2.2e12 (from vibrations of 2.3, 2.4 and 4.3 THz at the site, and 2.3 and 4.8 THz across the saddle)", "RPBE": "9.5e-4, 1.2e0, 3.9e3, 3.4e5", "r²SCAN+rVV10": "1.4e-2, 1.0e1, 1.8e4, 1.1e6"}, "descending by exchange": {"prefactor": "2.2e12, 2.2e12, 2.2e12, 2.2e12 (assumed to be that for hopping on the terrace, so these rates may be tenfold off or more)", "RPBE": "7.2e-4, 9.3e-1, 3.3e3, 3.0e5", "r²SCAN+rVV10": "8.3e-2, 4.1e1, 4.9e4, 2.5e6"}}, "sites_and_saddles_in_RPBE": {"terrace site": {"nearest_neighbours_A": "4 Co at 2.61", "distance_beyond_the_edge's_row_A": -3.72, "height_over_the_edge's_row_A": 1.95, "most_displaced_atom_of_the_slab": "Co, by 0.05 Å", "adatom's_Bader_charge_e": -0.05, "adatom's_Hirshfeld_moment_muB_along_the_top_layer's": -0.11, "change_in_the_work_function_eV": 0.08, "atoms_around_the_adatom_A": "Sb 0.00 0.00 0.00; Co 1.28 -0.99 -2.05; Co -1.28 -0.98 -2.05; Co 1.29 1.55 -1.66; Co -1.28 1.56 -1.66; Co 0.00 0.55 -3.59"}, "saddle on the terrace": {"energy_over_the_terrace_site_eV": 0.582, "nearest_neighbours_A": "1 Co at 2.46, 1 Co at 2.47", "distance_beyond_the_edge's_row_A": -3.73, "height_over_the_edge's_row_A": 2.11, "most_displaced_atom_of_the_slab": "Co, by 0.06 Å", "adatom's_Bader_charge_e": 0.01, "adatom's_Hirshfeld_moment_muB_along_the_top_layer's": -0.09, "change_in_the_work_function_eV": 0.05, "adatom's_rough_share_of_the_motion_along_the_path": 0.91, "atoms_around_the_adatom_A": "Sb 0.00 0.00 0.00; Co 0.00 -0.96 -2.27; Co 0.00 1.62 -1.87; Co 2.48 -0.93 -2.19; Co -2.49 -0.92 -2.19; Co 2.49 1.55 -1.81; Co -2.49 1.56 -1.81; Co 1.26 0.58 -3.75; Co -1.27 0.59 -3.75"}, "site at the brink": {"energy_over_the_terrace_site_eV": -0.001, "nearest_neighbours_A": "2 Co at 2.61, 2 Co at 2.62", "distance_beyond_the_edge's_row_A": -1.19, "height_over_the_edge's_row_A": 1.94, "most_displaced_atom_of_the_slab": "Co, by 0.05 Å", "adatom's_Bader_charge_e": -0.07, "adatom's_Hirshfeld_moment_muB_along_the_top_layer's": -0.11, "change_in_the_work_function_eV": 0.14, "atoms_around_the_adatom_A": "Sb 0.00 0.00 0.00; Co 1.28 1.49 -1.72; Co -1.28 1.49 -1.72; Co -1.29 -1.00 -2.05; Co 1.29 -1.01 -2.05; Co 0.00 0.53 -3.57"}, "saddle of the descent by a hop": {"energy_over_the_terrace_site_eV": 0.908, "nearest_neighbours_A": "2 Co at 2.46", "distance_beyond_the_edge's_row_A": 0.93, "height_over_the_edge's_row_A": 1.88, "most_displaced_atom_of_the_slab": "Co, by 0.06 Å", "adatom's_Bader_charge_e": 0.01, "adatom's_Hirshfeld_moment_muB_along_the_top_layer's": -0.16, "change_in_the_work_function_eV": 0.12, "adatom's_rough_share_of_the_motion_along_the_path": 0.98, "atoms_around_the_adatom_A": "Sb 0.00 0.00 0.00; Co -1.29 -0.63 -2.00; Co 1.28 -0.64 -2.00; Co 0.00 0.96 -3.38; Co -1.27 -3.06 -2.34; Co 1.27 -3.07 -2.34; Co 0.00 -1.58 -3.85"}, "saddle of the descent by exchange": {"energy_over_the_terrace_site_eV": 0.915, "nearest_neighbours_A": "1 Co at 2.54, 1 Co at 2.57, 1 Co at 2.64, 1 Co at 2.85", "distance_beyond_the_edge's_row_A": -0.76, "height_over_the_edge's_row_A": 1.6, "most_displaced_atom_of_the_slab": "Co, by 1.28 Å, with its neighbours 2 Co at 2.28, 1 Sb at 2.57, 1 Co at 2.67 Å", "adatom's_Bader_charge_e": -0.11, "adatom's_Hirshfeld_moment_muB_along_the_top_layer's": -0.05, "change_in_the_work_function_eV": 0.07, "adatom's_rough_share_of_the_motion_along_the_path": 0.4, "atoms_around_the_adatom_A": "Sb 0.00 0.00 0.00; Co -0.74 -1.63 -1.80; Co -0.61 2.23 -1.13; Co 1.91 1.09 -1.45; Co 1.79 -1.38 -1.74; Co 0.59 0.06 -3.27; Co -2.95 1.00 -1.44; Co -1.88 0.02 -3.31; Co -3.20 -1.45 -1.80; Co 0.70 2.56 -2.97"}, "site at the step's foot": {"energy_over_the_terrace_site_eV": -0.271, "nearest_neighbours_A": "1 Co at 2.65, 2 Co at 2.66, 1 Co at 2.68, 1 Co at 2.69", "distance_beyond_the_edge's_row_A": 2.61, "height_over_the_edge's_row_A": 0.29, "most_displaced_atom_of_the_slab": "Co, by 0.04 Å", "adatom's_Bader_charge_e": -0.04, "adatom's_Hirshfeld_moment_muB_along_the_top_layer's": -0.07, "change_in_the_work_function_eV": 0.03, "atoms_around_the_adatom_A": "Sb 0.00 0.00 0.00; Co 0.00 -2.56 -0.67; Co 1.27 1.51 -1.79; Co -1.26 1.51 -1.79; Co -1.29 -0.99 -2.13; Co 1.29 -1.00 -2.13; Co -2.52 -2.53 -0.69; Co 2.52 -2.54 -0.68; Co 0.00 0.53 -3.71"}, "saddle along the step's foot": {"energy_over_the_terrace_site_eV": 0.033, "nearest_neighbours_A": "1 Co at 2.56, 1 Co at 2.61, 2 Co at 2.71", "distance_beyond_the_edge's_row_A": 2.38, "height_over_the_edge's_row_A": 0.5, "most_displaced_atom_of_the_slab": "Co, by 0.16 Å", "adatom's_Bader_charge_e": -0.03, "adatom's_Hirshfeld_moment_muB_along_the_top_layer's": -0.06, "change_in_the_work_function_eV": 0.05, "adatom's_rough_share_of_the_motion_along_the_path": 0.91, "atoms_around_the_adatom_A": "Sb 0.00 0.00 0.00; Co 0.00 -0.76 -2.44; Co 0.00 1.74 -1.94; Co 1.26 -2.24 -0.84; Co -1.26 -2.24 -0.84; Co 2.51 -0.72 -2.28; Co -2.52 -0.72 -2.28; Co 2.51 1.76 -1.97; Co -2.51 1.76 -1.97; Co 1.26 0.79 -3.88; Co -1.27 0.79 -3.88"}}, "clean_surface": {"work_function_eV": {"RPBE": 4.29, "r²SCAN+rVV10": 4.43}, "largest_Hirshfeld_moment_of_an_atom_muB": {"RPBE": 1.94, "r²SCAN+rVV10": 1.98}}, "free_atom": {"moment_muB": {"RPBE": 3.0, "r²SCAN+rVV10": 3.0}}, "run_times": ["r²SCAN+rVV10 relaxation of a bulk metal in the DFT code (1 atoms): 13 s on 8 vCPUs (AMD EPYC).", "r²SCAN+rVV10 relaxation of a clean slab (80 atoms): 1,008 s on 16 vCPUs (AMD EPYC).", "RPBE relaxation of a bulk metal in the DFT code (1 atoms): 6 s on 8 vCPUs (AMD EPYC).", "RPBE relaxation of a clean slab, 2 runs (80 atoms): 89 to 420 s each on 16 vCPUs (AMD EPYC, Intel Xeon).", "search for sites and paths on the learned potential PET-OMat-S v1.0.0 (81 atoms): 170 s on 8 vCPUs (AMD EPYC).", "RPBE single points that steer the search in the DFT code, 6 runs (81 atoms): 14 to 19 s each on one H100.", "search for sites and paths on the learned potential PET-OMat-S v1.0.0, corrected to the DFT points so far, 3 runs (81 atoms): 254 to 355 s each on 8 vCPUs (AMD EPYC).", "RPBE points that settle a minimum, and its search for lower states, in the DFT code, 5 runs (81 atoms): 41 to 65 s each on one H100.", "RPBE points that settle a saddle, and its search for lower states, in the DFT code, 5 runs (81 atoms): 28 to 60 s each on one H100.", "RPBE single point of a clean slab, with the search for lower states, in the DFT code (80 atoms): 527 s on 16 vCPUs (Intel Xeon).", "RPBE states of a free atom in the DFT code (1 atoms): 14 s on 8 vCPUs (AMD EPYC).", "RPBE single points for the adatom's vibrations in the DFT code, 6 runs (81 atoms): 27 to 33 s each on one H100.", "r²SCAN+rVV10 single point of a clean slab, with the search for lower states, in the DFT code (80 atoms): 1,203 s on 16 vCPUs (AMD EPYC 9755).", "r²SCAN+rVV10 states of a free atom in the DFT code (1 atoms): 122 s on 8 vCPUs (AMD EPYC).", "r²SCAN+rVV10 points that settle a minimum, and its search for lower states, in the DFT code, 3 runs (81 atoms): 53 to 79 s each on one H100.", "r²SCAN+rVV10 points that settle a saddle, and its search for lower states, in the DFT code, 4 runs (81 atoms): 53 to 75 s each on one H100."]}